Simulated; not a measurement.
{"formula": "Ag7Au2", "space_group": "P-31m", "property": "Bader charges", "method": {"name": "r²SCAN, with Bader's analysis of the density", "program": "our DFT code", "known_error": "In our tests on over 100 crystals, our DFT code's and VASP's mean charges of an element differed by 0.01 e in the median, and by about 0.3 e at most, in perchlorates, where our DFT code's match a calculation with all the electrons."}, "notes": ["Sites are numbered by element in the order of the structure's list, and are given only where an element's atoms differ by 0.05 e or more.", "A Bader charge is not an oxidation state: in a salt it's usually smaller, and in an alloy it also counts how the atoms share the space.", "Our own script averages the atoms' charges, and gives any maximum of the density on a bond between two like atoms of a non-metal or metalloid to those atoms.", "Electrons between the atoms, as in an electride, count as an atom's unless the density has a maximum there.", "The values leave out spin–orbit coupling."], "structure": {"cell": {"a": 5.027, "c": 7.122}, "sites": [["Ag", "1a", 0, 0, 0], ["Ag", "6k", 0.3336, 0, 0.3348], ["Au", "2c", "1/3", "2/3", 0]], "relaxed_in": "r²SCAN", "starting_structure": "a calculated one from the Alexandria database"}, "values": {"mean_charges_e": {"Ag": 0.08, "Au": -0.27}, "charges_of_unlike_sites_e": {"Ag1": 0.16, "Ag2": 0.06}, "mean_basin_volumes_Å3": {"Ag": 16.8, "Au": 19.3}}, "ground_state": {"method": "r²SCAN", "program": "our DFT code", "energy_above_hull_meV_per_atom": 14, "magnetic_order": "none"}, "run_times": {"this_property": ["Our DFT code, r²SCAN single point with Bader charges (9 atoms, 700 k-points): 23 s on 4 vCPUs (AMD EPYC)."]}}